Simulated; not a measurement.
{"formula": "NaPu2F6", "space_group": "I4/mmm", "property": "band gap", "method": {"name": "HSE06, without phonons or spin–orbit coupling", "program": "dft", "known_error": "In our tests HSE06 left no gap in two magnets that are measured to have one of about 1 eV or more."}, "notes": ["The calculation keeps the crystal's symmetry, so it could miss a gap that needs orbitals or charges to order, or atoms to pair.", "The remaining notes are on the crystal's structure and ground state.", "A partly filled 5f shell has several states in r²SCAN, and a calculation can end in one that is up to 0.1 eV per atom above the lowest, with another gap and another ranking of the magnetic orders. In our tests, r²SCAN's volumes for metals with moments on plutonium ran from 6% too small to 10% too large.", "The ground state's moments on plutonium are the spins alone, without the orbital moments that spin–orbit coupling brings. The real moments on plutonium, and their order, may be quite different, and in many such metals they vanish.", "DFT can miss strong correlation in the 5f bands of plutonium, so the real states at the Fermi level may be quite different.", "Without a U, r²SCAN can turn an insulating oxide or halide with moments into a metal.", "r²SCAN can give a metal moments that are too large, or that the real one lacks, and can choose the wrong order."], "caution": "The crystal's structure or ground state is in some doubt; see the notes after the results.", "structure": {"cell": {"a": 4.028, "c": 17.027}, "sites": [["Na", "2a", 0, 0, 0], ["Pu", "4e", 0, 0, 0.342], ["F", "4d", 0, 0.5, 0.25], ["F", "8g", 0, 0.5, 0.0838]], "relaxed_in": "r²SCAN", "starting_structure": "a calculated one from the Alexandria database"}, "values": {"band_gap_eV": 0.0}, "ground_state": {"method": "r²SCAN", "program": "dft", "energy_above_hull_meV_per_atom": 22, "band_gap_eV": 0.0, "band_gap_with_spin_orbit_eV": 0.0, "magnetic_order": "antiferromagnetic", "kind_of_order_is_decided_in_this_method": false}, "notes_on_the_results": {"notes": ["The remaining notes are on the crystal's structure and ground state.", "The magnetic order is undecided, since the lowest states are too close to rank with confidence.", "A distortion to a lower symmetry strains the crystal by up to 0.7% and shifts atoms by up to 0.02 Å, which is averaged out in the structure that is given.", "Spin–orbit coupling takes the ground state's density of states at the Fermi level from 0.63 to 0.81 per eV per atom. So large a change may come from a sharp peak, and is then unreliable."]}, "run_times": {"this_property": ["HSE06 single point with band energies, 2 runs (9 atoms, 140 k-points, bands at 5 k-points, spin-polarised): 5.7 to 6.2 min each on 16 vCPUs (AMD EPYC).", "PBEsol+U single point, 3 runs (9 atoms, 20 k-points, spin-polarised): 10 to 11 s each on 4 vCPUs (AMD EPYC), summing to 32 s.", "PBEsol+U search for the lowest filling of the orbitals (9 atoms, 20 k-points, spin-polarised, light settings): 43 s on 4 vCPUs (AMD EPYC).", "Together these used 3.2 vCPU-hours."]}}